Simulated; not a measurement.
{"formula": "NaZnF3", "space_group": "Cmcm", "property": "band gap under pressure", "method": {"name": "r²SCAN, from cells of slightly less and more volume with the shape and atoms relaxed, at 0 K", "program": "dft", "known_error": "In our tests of r²SCAN on nine mostly stiff crystals without moments, the gap's dE/d ln V was on average 1.0 eV from the measured one and its dE/dP 7 meV per GPa, though a soft crystal's error per GPa can be many times that."}, "notes": ["The remaining notes are on the crystal's structure and ground state.", "The gap of a halide in r²SCAN is typically 25 to 35% too narrow, by our tests."], "structure": {"cell": {"a": 3.034, "b": 10.03, "c": 7.408}, "sites": [["Na", "4c", 0, 0.2541, 0.25], ["Zn", "4a", 0, 0, 0], ["F", "4c", 0, 0.9229, 0.25], ["F", "8f", 0, 0.3697, 0.5598]], "relaxed_in": "r²SCAN", "starting_structure": "a calculated one from the Materials Cloud three-dimensional crystals database, as copied in the data set Massive Atomic Diversity"}, "values": {"gap_slope_with_pressure_meV_per_GPa": 36.0, "gap_slope_with_log_volume_eV": -2.62, "least_direct_gap_slope_with_log_volume_eV": -2.73, "hydrostatic_bulk_modulus_GPa": 72.7}, "measured": ["Measured: bulk modulus 69.88 GPa (synchrotron X-ray diffraction in a diamond anvil cell)."], "ground_state": {"method": "r²SCAN", "program": "dft", "energy_above_hull_meV_per_atom": 13, "band_gap_eV": 5.0, "magnetic_order": "none"}, "notes_on_the_results": {"notes": ["With 2% less and more volume (steps of 0.02 in ln V), and the shape and atoms relaxed, the pressure changes by +1.52 and −1.38 GPa, which is a bulk modulus of 72.7 GPa. Each 1% of volume changes a by 0.28%, b by 0.47% and c by 0.25%.", "The r²SCAN gap changes by +53 meV when squeezed and by −52 meV when stretched, so dE/d ln V is −2.62 eV and dE/dP is 36.0 meV per GPa.", "The least direct gap changes by +55 meV when squeezed and by −54 meV when stretched, so its dE/d ln V is −2.73 eV and its dE/dP is 37.5 meV per GPa.", "The remaining notes are on the crystal's structure and ground state.", "The crystal lies 13 meV per atom above another structure of this formula, a measured one (COD 1546378) in space group Pnma."]}, "run_times": {"this_property": ["r²SCAN relaxation in a fixed cell, 6 runs (10 atoms, 400 k-points): from 4 s (2 steps) to 11 s (4 steps) on 16 vCPUs (AMD EPYC), summing to 52 s.", "r²SCAN single point with band energies, 3 runs (10 atoms, 96 k-points, bands at 53 k-points): 7 to 10 s each on 4 vCPUs (AMD EPYC), summing to 27 s.", "Together these used 16 vCPU-minutes."]}}